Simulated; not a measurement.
{"formula": "PbC12N4H10Cl2", "space_group": "P-1", "property": "Seebeck coefficient against doping and temperature", "of": {"carriers": "electrons"}, "method": {"name": "Boltzmann equation at a constant relaxation time, on HSE06's bands with spin–orbit coupling, as our own script fitted them to its levels and r²SCAN's", "program": "The DFT code and BoltzTraP2 26.3.1", "known_error": "In our only tests with gaps over 1 eV in r²SCAN, on three oxides and TiCoSb, whose gaps reach 2.2 eV, it fell short of all 14 measured coefficients, typically by a third. Our checks add no k-points between the lines that a note describes, so a value can occasionally be off by several times what they show, above all where many bands cross near an edge, as in a supercell."}, "notes": ["Each mass is that of one parabolic band with as many electrons and the same conductivity or Seebeck coefficient.", "The values without an axis are for grains of all orientations side by side. In so low a symmetry the axes are the conductivity's principal ones, which are found anew at each doping and temperature.", "While one sign of carrier conducts, the coefficient depends on how the relaxation time changes with energy, and not on its length. The second set of values has scattering in proportion to the density of states, which in doped crystals missed measurements by more, nearly always falling short, and sometimes had the wrong sign.", "The highest power factor is sought among the dopings of 10¹⁷ to 10²¹ per cm³ that give the coefficient the carriers' own sign, and leave the Fermi level within 0.5 eV of the gap.", "Doping only moves the Fermi level in the static crystal's bands, which is crude at 10²¹ per cm³. Phonon drag and polarons are left out, and whether the crystal can be so doped or so heated isn't calculated.", "The remaining notes are on the crystal's structure and ground state.", "Without spin–orbit coupling, the gap in r²SCAN+rVV10 of a halide of Tl or Pb is typically about 10% too narrow."], "values": {"net_doping_per_cm3": [1e+18, 1e+19, 1e+20, 1e+21], "seebeck_coefficient_microvolt_per_K": {"300 K": [-625, -427, -232, -59], "600 K": [-688, -490, -292, -94], "900 K": [-713, -514, -316, -111]}, "seebeck_coefficient_with_scattering_by_density_of_states_microvolt_per_K": {"300 K": [-578, -380, -185, -21], "600 K": [-653, -454, -257, -70], "900 K": [-692, -494, -295, -100]}, "seebeck_coefficient_by_axis_microvolt_per_K": {"best conducting": {"300 K": [-624, -426, -231, -54], "600 K": [-684, -485, -287, -87], "900 K": [-708, -509, -310, -105]}, "second": {"300 K": [-618, -420, -225, -57], "600 K": [-685, -487, -289, -96], "900 K": [-712, -514, -315, -111]}, "third": {"300 K": [-674, -476, -280, -99], "600 K": [-733, -535, -336, -135], "900 K": [-747, -549, -350, -143]}}, "conductivity_over_relaxation_time_1e18_per_ohm_m_s": {"300 K": [0.012, 0.12, 1.2, 7.6], "600 K": [0.0077, 0.077, 0.74, 5.4], "900 K": [0.0054, 0.054, 0.53, 4.1]}, "conductivity_over_relaxation_time_by_axis_1e18_per_ohm_m_s": {"best conducting": {"300 K": [0.025, 0.25, 2.4, 16], "600 K": [0.016, 0.16, 1.5, 11], "900 K": [0.011, 0.11, 1.1, 7.9]}, "second": {"300 K": [0.0088, 0.087, 0.83, 5.0], "600 K": [0.0054, 0.053, 0.51, 3.7], "900 K": [0.0037, 0.037, 0.36, 2.8]}, "third": {"300 K": [0.0021, 0.021, 0.21, 2.1], "600 K": [0.002, 0.02, 0.2, 1.8], "900 K": [0.0017, 0.017, 0.17, 1.5]}}, "fermi_level_above_the_conduction_band_bottom_eV": {"300 K": [-0.13, -0.07, -0.01, 0.09], "600 K": [-0.32, -0.2, -0.08, 0.07], "900 K": [-0.53, -0.35, -0.17, 0.04]}, "conductivity_mass_in_electron_masses": {"300 K": [2.3, 2.3, 2.4, 3.7], "600 K": [3.6, 3.7, 3.8, 5.2], "900 K": [5.2, 5.2, 5.3, 6.9]}, "seebeck_mass_in_electron_masses": {"300 K": [2.8, 2.8, 2.7, 2.0], "600 K": [2.3, 2.3, 2.2, 1.7], "900 K": [1.8, 1.8, 1.8, 1.4]}, "highest_power_factor_over_relaxation_time_1e10_W_per_m_K2_s": {"300 K": 6.9, "600 K": 8.1, "900 K": 7.3}, "doping_at_that_power_factor_per_cm3": {"300 K": 2e+20, "600 K": 3e+20, "900 K": 4e+20}, "seebeck_coefficient_at_that_power_factor_microvolt_per_K": {"300 K": -174, "600 K": -193, "900 K": -198}, "gap_of_these_bands_eV": 2.77}, "structure": {"cell": {"a": 4.014, "b": 8.847, "c": 10.913, "alpha": 110.56, "beta": 94.69, "gamma": 90.06}, "sites": [["Pb", "1a", 0, 0, 0], ["C", "2i", 0.0352, 0.4098, 0.803], ["C", "2i", 0.0889, 0.3062, 0.8722], ["C", "2i", 0.1731, 0.6421, 0.3138], ["C", "2i", 0.243, 0.5303, 0.383], ["C", "2i", 0.2426, 0.8948, 0.2823], ["C", "2i", 0.312, 0.7992, 0.3574], ["N", "2i", 0.0476, 0.8429, 0.1688], ["N", "2i", 0.4836, 0.5612, 0.4743], ["H", "2i", 0.0927, 0.4183, 0.3524], ["H", "2i", 0.1519, 0.5298, 0.8387], ["H", "2i", 0.2478, 0.3424, 0.964], ["H", "2i", 0.3485, 0.0167, 0.3112], ["H", "2i", 0.475, 0.8431, 0.4476], ["Cl", "2i", 0.4677, 0.7859, 0.8453]], "relaxed_in": "r²SCAN+rVV10", "starting_structure": "a measured one from the Crystallography Open Database"}, "ground_state": {"method": "r²SCAN+rVV10", "program": "dft", "energy_above_hull_meV_per_atom": 258, "magnetic_order": "none"}, "notes_on_the_results": {"notes": ["The bands are r²SCAN's, corrected by a fit to HSE06's own levels at 52 k-points. Near the edges the fit misses a point that is left out of it by about 12 meV, on average.", "The bands have a gap of 2.77 eV, against a gap of 1.99 eV in r²SCAN with spin–orbit coupling.", "Within 0.3 eV of their bottom, the conduction bands have minima at the zone-boundary point k = (0, 0.5, −0.5) (one valley). Here k is in the reciprocal axes of the conventional cell. Valleys with a barrier of under 15 meV between them count as one. Where two bands cross, the interpolation can make the crossing look like a valley.", "The sums count the calculated bands' states within 1.2 eV of the band edges, with BoltzTraP2's limit on the Fermi function's argument (fd._FD_XMAX) set to 60. For the second set, our script finds the mean squared velocity at each energy in bins of 0.005 meV, on up to eight randomly shifted k-meshes.", "BoltzTraP2 interpolated the bands from 813 k-points that symmetry leaves distinct, and misses further points near the edges by about 1 meV. The crystal's lattice planes lie up to 10.2 Å apart, so each k-point near a band edge was put on a line of 12 across the zone, at right angles to those planes. As a check, the sums were repeated with lines of half as many, and with a Fourier series that is smoother from one line to the next, each time with other random shifts. That changes the given tables of Seebeck coefficients and conductivities by 1% or less, with a coefficient's size taken as at least 86 μV/K and at most 500."]}, "run_times": {"this_property": ["r²SCAN single point, 2 runs (29 atoms): 6 s (30 k-points) and 17 s (120 k-points) on 16 vCPUs (AMD EPYC).", "r²SCAN single point with band energies, 3 runs (29 atoms, 30 k-points): from 7 s (bands at 15 k-points) to 19 s (bands at 108 k-points) on 16 vCPUs (AMD EPYC), summing to 35 s.", "r²SCAN+SOC single point with band energies, 5 runs (29 atoms, 30 k-points): from 13 s (bands at 10 k-points) to 51 s (bands at 96 k-points) on 16 vCPUs (AMD EPYC), summing to 2.8 min.", "Gaussian-process model of a hybrid's correction to the bands, 4 runs: 1 s each on 4 vCPUs (Intel Xeon), summing to 4 s.", "HSE06+SOC single point with band energies, 3 runs (29 atoms, 16 k-points, light settings): from 2.3 min to 2.5 min (both of those: bands at 12 k-points) on 16 vCPUs (AMD EPYC), summing to 7.1 min.", "r²SCAN+SOC single point with band energies, 4 runs (29 atoms, 30 k-points, bands at 140 k-points): 1.8 to 2.8 min each on 16 vCPUs (Intel Xeon), summing to 9.0 min.", "BoltzTraP2, band interpolation and Boltzmann transport, 3 runs (29 atoms, 5 bands): from 9 s (408 irreducible k-points) to 15 s (813 irreducible k-points) on 4 vCPUs (AMD EPYC), summing to 39 s.", "BoltzTraP2, band interpolation and search for valleys (29 atoms, 5 bands, 259 irreducible k-points): 3 s on 4 vCPUs (AMD EPYC).", "Together these used 5.3 vCPU-hours."]}}